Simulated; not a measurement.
{"formula": "Cs2HfF6", "space_group": "P-3m1", "property": "Seebeck coefficient against doping and temperature", "of": {"carriers": "holes"}, "method": {"name": "Boltzmann equation at a constant relaxation time, on HSE06's bands with spin–orbit coupling, as our own script fitted them to its levels and r²SCAN's", "program": "The DFT code and BoltzTraP2 26.3.1", "known_error": "In our only tests with gaps over 1 eV in r²SCAN, on three oxides and TiCoSb, whose gaps reach 2.2 eV, it fell short of all 14 measured coefficients, typically by a third."}, "notes": ["BoltzTraP2 interpolated the bands from 37 k-points that symmetry leaves distinct, and misses further points near the edges by about 3 meV.", "Each mass is that of one parabolic band with as many holes and the same conductivity or Seebeck coefficient.", "The values without an axis are for grains of all orientations side by side.", "While one sign of carrier conducts, the coefficient depends on how the relaxation time changes with energy, and not on its length. The second set of values has scattering in proportion to the density of states, which in doped crystals missed measurements by more, nearly always falling short, and sometimes had the wrong sign.", "Doping only moves the Fermi level in the static crystal's bands, which is crude at 10²¹ per cm³. Phonon drag and polarons are left out, and whether the crystal can be so doped or so heated isn't calculated.", "The remaining notes are on the crystal's structure and ground state.", "The gap of a halide in r²SCAN is typically 25 to 35% too narrow, by our tests."], "caution": "Some of these results are doubtful; see the notes after them.", "structure": {"cell": {"a": 6.382, "c": 4.982}, "sites": [["Cs", "2d", "1/3", "2/3", 0.3033], ["Hf", "1a", 0, 0, 0], ["F", "6i", 0.1514, 0.8486, 0.7778]], "relaxed_in": "r²SCAN", "starting_structure": "a measured one from the Crystallography Open Database"}, "values": {"net_doping_per_cm3": [1e+18, 1e+19, 1e+20, 1e+21], "seebeck_coefficient_microvolt_per_K": {"300 K": [764, 566, 370, 191], "600 K": [877, 679, 481, 286], "900 K": [926, 728, 529, 332]}, "seebeck_coefficient_with_scattering_by_density_of_states_microvolt_per_K": {"300 K": [682, 484, 287, 100], "600 K": [802, 604, 406, 211], "900 K": [870, 672, 474, 278]}, "seebeck_coefficient_by_axis_microvolt_per_K": {"a": {"300 K": [788, 590, 392, 203], "600 K": [872, 674, 475, 278], "900 K": [911, 713, 515, 316]}, "c": {"300 K": [734, 536, 340, 170], "600 K": [885, 687, 489, 298], "900 K": [945, 747, 549, 352]}}, "conductivity_over_relaxation_time_1e18_per_ohm_m_s": {"300 K": [0.0029, 0.029, 0.28, 2.4], "600 K": [0.0013, 0.013, 0.13, 1.2], "900 K": [0.00089, 0.0089, 0.088, 0.86]}, "conductivity_over_relaxation_time_by_axis_1e18_per_ohm_m_s": {"a": {"300 K": [0.0025, 0.025, 0.24, 2.2], "600 K": [0.0012, 0.012, 0.12, 1.1], "900 K": [0.00076, 0.0076, 0.075, 0.73]}, "c": {"300 K": [0.0039, 0.038, 0.37, 2.7], "600 K": [0.0016, 0.016, 0.16, 1.5], "900 K": [0.0011, 0.011, 0.11, 1.1]}}, "fermi_level_below_the_valence_band_top_eV": {"300 K": [-0.18, -0.12, -0.06, 0.01], "600 K": [-0.43, -0.31, -0.19, -0.07], "900 K": [-0.7, -0.52, -0.34, -0.16]}, "conductivity_mass_in_electron_masses": {"300 K": [9.7, 9.7, 9.9, 12], "600 K": [22, 22, 22, 23], "900 K": [32, 32, 32, 33]}, "seebeck_mass_in_electron_masses": {"300 K": [8.1, 8.2, 8.2, 8.9], "600 K": [9.8, 9.8, 9.8, 9.8], "900 K": [9.5, 9.5, 9.5, 9.4]}, "highest_power_factor_over_relaxation_time_1e10_W_per_m_K2_s": {"300 K": 8.6, "600 K": 10, "900 K": 9.5}, "doping_at_that_power_factor_per_cm3": {"300 K": 1e+21, "600 K": 1e+21, "900 K": 1e+21}, "seebeck_coefficient_at_that_power_factor_microvolt_per_K": {"300 K": 191, "600 K": 286, "900 K": 332}, "gap_of_these_bands_eV": 9.53}, "ground_state": {"method": "r²SCAN", "program": "dft", "energy_above_hull_meV_per_atom": 0, "magnetic_order": "none"}, "notes_on_the_results": {"notes": ["The holes are so heavy that they may hop rather than move in bands, which the calculation assumes.", "The bands are r²SCAN's, corrected by a fit to HSE06's own levels at 44 k-points. Near the edges the fit misses a point that is left out of it by about 5 meV, on average.", "The bands have a gap of 9.53 eV, against a gap of 8.21 eV in r²SCAN with spin–orbit coupling.", "Within 0.3 eV of their top, the valence bands have maxima at Γ (one valley), at Γ (one valley, 0.06 eV lower), at Γ (one valley, 0.09 eV lower), at Γ (one valley, shared by 2 bands, 0.12 eV lower) and further off at other points. Valleys with a barrier of under 15 meV between them count as one.", "The highest power factor is sought among the dopings of 10¹⁷ to 10²¹ per cm³ that give the coefficient the carriers' own sign, and leave the Fermi level within 0.5 eV of the gap. At 300, 600 and 900 K it is still rising at one of those limits.", "The remaining notes are on the crystal's structure and ground state.", "Learned potentials relaxed some other structures of this formula and put them higher, and DFT didn't calculate them, so one may still be lower."]}, "run_times": {"this_property": ["r²SCAN+SOC single point with band energies, 2 runs (9 atoms, 60 k-points): 8 s (bands at 27 k-points) and 12 s (bands at 31 k-points) on 16 vCPUs (AMD EPYC).", "r²SCAN+SOC single point with band energies, 2 runs (9 atoms, 60 k-points): 12 s (bands at 3 k-points) and 16 s (bands at 10 k-points) on 4 vCPUs (AMD EPYC).", "Gaussian-process model of a hybrid's correction to the bands, 4 runs: 1 to 2 s each on 4 vCPUs, summing to 7 s.", "HSE06+SOC single point with band energies, 3 runs (9 atoms, 36 k-points, light settings): from 54 s (bands at 3 k-points) to 1.7 min (bands at 18 k-points) on 16 vCPUs (AMD EPYC), summing to 3.9 min.", "BoltzTraP2, band interpolation and Boltzmann transport (9 atoms, 17 bands, 37 irreducible k-points): 8 s on 4 vCPUs (AMD EPYC).", "BoltzTraP2, band interpolation and search for valleys (9 atoms, 17 bands, 37 irreducible k-points): 2 s on 4 vCPUs (Intel Xeon).", "Together these used 71 vCPU-minutes."]}}